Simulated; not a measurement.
{"formula": "ScFeCoP2", "space_group": "I-4m2", "property": "Bader charges", "method": {"name": "r²SCAN, with Bader's analysis of the density", "program": "our DFT code", "known_error": "In our tests on over 100 crystals, our DFT code's and VASP's mean charges of an element differed by 0.01 e in the median, and by about 0.3 e at most, in perchlorates, where our DFT code's match a calculation with all the electrons."}, "notes": ["A Bader charge is not an oxidation state: in a salt it's usually smaller, and in an alloy it also counts how the atoms share the space.", "Our own script averages the atoms' charges, and gives any maximum of the density on a bond between two like atoms of a non-metal or metalloid to those atoms.", "Electrons between the atoms, as in an electride, count as an atom's unless the density has a maximum there.", "The remaining notes are on the crystal's structure and ground state.", "r²SCAN puts the magnetic metals Cr, Fe and Co too low in energy beside many of their compounds, so one that has been made can seem unstable, most of all where that element is among its competing phases."], "values": {"mean_charges_e": {"Sc": 1.62, "Fe": 0.08, "Co": -0.08, "P": -0.8}, "mean_basin_volumes_Å3": {"Sc": 10.2, "Fe": 10.8, "Co": 10.9, "P": 15.3}}, "structure": {"cell": {"a": 3.679, "c": 9.228}, "sites": [["Sc", "2a", 0, 0, 0], ["Fe", "2c", 0, 0.5, 0.25], ["Co", "2d", 0, 0.5, 0.75], ["P", "4e", 0, 0, 0.3776]], "relaxed_in": "r²SCAN", "starting_structure": "a calculated one from the Alexandria database"}, "ground_state": {"method": "r²SCAN", "program": "our DFT code", "energy_above_hull_meV_per_atom": 37, "magnetic_order": "none"}, "run_times": {"this_property": ["Our DFT code, r²SCAN single point with Bader charges (5 atoms, 1,600 k-points): 23 s on 4 vCPUs (AMD EPYC)."]}}